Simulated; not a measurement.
{"formula": "CoGaGe", "space_group": "P4/nmm", "property": "core-level shift in X-ray photoemission", "of": {"line": "Ge 3d", "reference": "germanium, in space group 227"}, "method": {"name": "r²SCAN without spin–orbit coupling, with a core electron lifted to the Fermi level on one atom in a supercell of 48 atoms, and the valence electrons relaxed (ΔSCF). Our own script subtracts the reference crystal's result", "program": "VASP 6.6.1, with our DFT code and pydefect 0.10.1 for a charged supercell's images", "known_error": "Our only tests on magnets were ten lines of Fe, Co, Ni, NiO, Co₃Sn₂S₂, CuBi₂O₄ and VN (to which r²SCAN gives moments), of which divalent Cu's lay 1.5 eV below the measured one, and the others from 0.7 below to 0.4 above, while in ionic oxides without moments most lines were about 1 eV too high."}, "notes": ["The reference is counted from its valence band's top, so the shift is higher than it would be from its Fermi level, by up to its gap. The reference's hole is corrected for its periodic images, and that is subtracted with it.", "A positive shift is a higher binding energy than the reference's. The initial-state part is from the level's depth in the ground state, and the screening part is positive where the hole is screened less well than in the reference. Satellites, vibrations and surfaces are left out.", "The level's depth is from the crystal's own cell, and the screening part from two runs of the supercell with the same settings, with the hole and without. There the hole's atom is a species of its own, and the others may have softer PAW files.", "The reference was calculated at its measured structure.", "The remaining notes are on the crystal's structure and ground state.", "r²SCAN can give a metal moments that are too large, or that the real one lacks, and can choose the wrong order."], "caution": "The crystal's structure or ground state is in some doubt; see the notes after the results.", "structure": {"origin_choice": 2, "cell": {"a": 3.959, "c": 5.433}, "sites": [["Co", "2a", 0.75, 0.25, 0], ["Ga", "2c", 0.25, 0.25, 0.279], ["Ge", "2c", 0.25, 0.25, 0.7369]], "relaxed_in": "r²SCAN", "starting_structure": "a guess, made by putting other elements into another crystal's structure, and relaxing or resizing it with learned potentials"}, "values": {"binding_energy_from_the_fermi_level_eV": 28.91, "binding_energy_shift_eV": -0.45, "initial_state_part_eV": -0.13, "screening_part_eV": -0.31, "counted_from": "the Fermi level", "reference_counted_from": "the valence band's top"}, "ground_state": {"method": "r²SCAN", "program": "our DFT code", "energy_above_hull_meV_per_atom": 0, "magnetic_order": "antiferromagnetic", "kind_of_order_is_decided_in_this_method": false}, "notes_on_the_results": {"notes": ["The spins were started in the crystal's antiferromagnetic order. The reference, germanium, is calculated with no moments allowed, so any shift includes what the moments themselves do.", "The remaining notes are on the crystal's structure and ground state.", "Learned potentials relaxed some other structures of this formula and put them higher, and DFT didn't calculate them, so one may still be lower.", "The magnetic order is undecided, since the lowest states are too close to rank with confidence."]}, "run_times": {"this_property": ["Our DFT code, r²SCAN DFPT permittivity and Born charges with their ground state (2 atoms, 9×9×9 k-mesh, further k-points of its own for the field's response): 6 s on 4 vCPUs (AMD EPYC).", "pydefect, image-charge correction: 3 s on 4 vCPUs (AMD EPYC).", "Its runs, timed or not, include those on its reference."]}}